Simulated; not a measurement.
{"formula": "NiNb2O6", "space_group": "P321", "property": "Bader charges", "method": {"name": "r²SCAN+U (U = 2.4 eV on Ni), with Bader's analysis of the density", "program": "our DFT code", "known_error": "In our tests on over 100 crystals, our DFT code's and VASP's mean charges of an element differed by 0.01 e in the median, and by about 0.3 e at most, in perchlorates, where our DFT code's match a calculation with all the electrons."}, "notes": ["A Bader charge is not an oxidation state: in a salt it's usually smaller, and in an alloy it also counts how the atoms share the space.", "Our own script averages the atoms' charges, and gives any maximum of the density on a bond between two like atoms of a non-metal or metalloid to those atoms.", "The remaining notes are on the crystal's structure and ground state.", "In our tests on oxides of divalent Mn or Ni, the gap in r²SCAN with a U was mostly too narrow, by up to 1.8 eV.", "r²SCAN+U can choose the wrong magnetic order, or give one to a crystal that really has none."], "values": {"mean_charges_e": {"Ni": 1.38, "Nb": 2.88, "O": -1.19}, "mean_basin_volumes_Å3": {"Ni": 8.5, "Nb": 9.1, "O": 12.1}}, "structure": {"cell": {"a": 8.652, "c": 4.584}, "sites": [["Ni", "1a", 0, 0, 0], ["Ni", "2d", "1/3", "2/3", 0.4912], ["Nb", "3e", 0.6305, 0, 0], ["Nb", "3f", 0.2961, 0, 0.5], ["O", "6g", 0.1043, 0.5441, 0.7381], ["O", "6g", 0.1089, 0.881, 0.7632], ["O", "6g", 0.2115, 0.7794, 0.2563]], "relaxed_in": "r²SCAN+U (U = 2.4 eV on Ni)", "starting_structure": "a calculated one from the Alexandria database"}, "ground_state": {"method": "r²SCAN+U", "program": "our DFT code", "energy_above_hull_meV_per_atom": 17, "magnetic_order": "antiferromagnetic"}, "notes_on_the_results": {"notes": ["The remaining notes are on the crystal's structure and ground state.", "The crystal lies 17 meV per atom above another structure of this formula, a measured one (COD 2002316) in space group Pbcn."]}, "run_times": {"this_property": ["Our DFT code, r²SCAN+U single point with Bader charges (54 atoms, 100 k-points, spin-polarised): 2.0 min on 16 vCPUs (AMD EPYC)."]}}